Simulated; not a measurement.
{"formula": "Ca2Cu(PO4)2", "space_group": "P-1", "property": "effective masses", "method": {"name": "r²SCAN without spin–orbit coupling or phonons, as the bare bands' conductivity masses, averaged over each edge's carriers at 300 K", "program": "The DFT code and BoltzTraP2 26.3.1"}, "notes": ["A carrier's mass is the harmonic mean over directions.", "The distance to the next band is the least at one k-point, among the states within 0.1 eV of the edge.", "A density-of-states mass is that of one band with both spins which would hold as many carriers.", "The moments are held in their order, which a real crystal may have lost at 300 K. Another order, even of nearly the same energy, can halve or double a heavy mass.", "Values are capped at 50 mₑ. A heavier mass is only rough, and the interpolation's noise can make it far too light.", "Coordinates of k are in the reciprocal axes of the conventional cell.", "The remaining notes are on the crystal's structure and ground state.", "r²SCAN can choose the wrong magnetic order, or give one to a crystal that really has none."], "caution": "Some of these results are doubtful; see the notes after them.", "structure": {"cell": {"a": 4.738, "b": 5.74, "c": 6.654, "alpha": 78.03, "beta": 87.63, "gamma": 72.13}, "sites": [["Ca", "2i", 0.3044, 0.313, 0.3262], ["Cu", "1a", 0, 0, 0], ["P", "2i", 0.3771, 0.2833, 0.7952], ["O", "2i", 0.2288, 0.5449, 0.663], ["O", "2i", 0.2211, 0.2331, 1.0013], ["O", "2i", 0.3044, 0.7195, 0.1559], ["O", "2i", 0.3737, 0.0881, 0.6704]], "relaxed_in": "r²SCAN", "starting_structure": "a calculated one from the Open Quantum Materials Database"}, "values": {"electron_mass_mₑ": 17, "electron_masses_by_direction_mₑ": {"at 2° from a": 7.0, "at 16° from the normal to the ac plane": 38, "at 16° from c": "over 50"}, "electron_density_of_states_mass_mₑ": 11, "effective_density_of_conduction_states_at_300_K_per_cm3": 9.3e+20, "conduction_bottom_at": "near k = (0.44, 0.4, −0.28)", "distance_to_the_next_conduction_band_of_its_spin_eV": 3.61, "distance_to_the_conduction_bottom_of_the_other_spin_eV": 2.95, "hole_mass_mₑ": 11, "hole_masses_by_direction_mₑ": {"at 19° from a": 4.9, "at 20° from the normal to the ac plane": 20, "at 8° from c": 46}, "hole_density_of_states_mass_mₑ": 8.2, "effective_density_of_valence_states_at_300_K_per_cm3": 5.9e+20, "valence_top_at": "zone-boundary point k = (0, 0, 0.5)", "distance_to_the_next_valence_band_of_its_spin_eV": 0.68, "distance_to_the_valence_top_of_the_other_spin_eV": 0.43}, "ground_state": {"method": "r²SCAN", "program": "dft", "energy_above_hull_meV_per_atom": 0, "magnetic_order": "ferromagnetic", "kind_of_order_is_decided_in_this_method": false}, "notes_on_the_results": {"notes": ["Electrons, whose edge lies at a point near k = (0.44, 0.4, −0.28): 7.01 mₑ at 2° from a, 38.4 at 16° from the normal to the ac plane and 120 at 16° from c, with a harmonic mean of 16.9. Their density-of-states mass, that of one band with both spins which would hold as many carriers as all their valleys do, is 11.1 mₑ. At the edge's own wavevector, the next band of its spin lies 4.55 eV higher. Among the states within 0.1 eV of the edge, that vertical distance falls to about 3.61 eV. The other spin's edge lies about 2.95 eV higher.", "HSE06 puts the conduction bottom at zone-boundary point k = (0.5, 0.5, 0), so the electrons' masses may differ from these.", "The gap of these bands, 1.92 eV, is well under HSE06's, 4.33, but HSE06 can overstate the gaps of such compounds, so either may be the nearer.", "The remaining notes are on the crystal's structure and ground state.", "The magnetic order is undecided, since the lowest states are too close to rank with confidence.", "Without a U, the gap in r²SCAN of a compound with moments on an open d shell can be several times too narrow."], "on_the_method": {"known_error": "We have no test on magnets or on bands as narrow as its electrons' and holes', whose masses depend strongly on the functional, and whose real carriers often hop as small polarons."}}, "run_times": {"this_property": ["r²SCAN single point with band energies, 5 runs (13 atoms, 288 k-points, spin-polarised): from 19 s (bands at 1 k-point) to 45 s (bands at 320 k-points) on 16 vCPUs (AMD EPYC), summing to 2.5 min.", "BoltzTraP2, band interpolation and Boltzmann transport (13 atoms, 3 bands, 431 irreducible k-points): 5 s on 4 vCPUs (AMD EPYC).", "Together these used 41 vCPU-minutes."]}}